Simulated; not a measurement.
{"formula": "Ca2FeRhO6", "space_group": "P2_1/c", "property": "relaxed structure and formation energy", "method": {"name": "r²SCAN+U (U = 2.5 eV on Fe)", "program": "dft", "known_error": "On oxides and halides with a U in our tests, it missed measured formation enthalpies by 0.03 eV per atom and volumes by 1% on average. Its competing phases and elements may have used any of our builds. Put on one zero, their energies agreed within 0.13 meV per atom in nine of ten, but about one magnetic run in fifty ended in another state."}, "notes": ["A learned potential took the relaxation's first steps, and DFT finished it. No distortion of lower symmetry was looked for, except any that an order of spins or orbitals brings, so the crystal may be unstable against one.", "The hull is built from a list of measured and predicted phases of these elements, in the same method. Most of those were relaxed by a learned potential and then loosely by DFT, which in a few left the potential's cell as it was.", "The energies of the metals with a U, and of O₂, F₂ and Cl₂, each have a shift that is fitted to measured formation enthalpies.", "A label such as O1 counts that element's sites, in the structure's order.", "The formation energy is relative to fcc Ca, Fe's fitted energy, fcc Rh and O₂'s fitted energy.", "The calculation leaves out spin–orbit coupling, which is strong on Rh, and can change or remove the moments, and with them the order and any gap.", "r²SCAN+U can choose the wrong magnetic order, or give one to a crystal that really has none."], "caution": "Some of these results are doubtful; see the notes after them.", "structure": {"cell": {"a": 5.355, "b": 5.476, "c": 9.363, "beta": 125.03}, "sites": [["Ca", "4e", 0.2592, 0.0536, 0.7483], ["Fe", "2a", 0, 0, 0], ["Rh", "2d", 0.5, 0, 0.5], ["O", "4e", 0.164, 0.023, 0.2496], ["O", "4e", 0.2463, 0.7032, 0.0455], ["O", "4e", 0.3504, 0.2096, 0.0438]], "relaxed_in": "r²SCAN+U (U = 2.5 eV on Fe)", "before_relaxation": {"source": "a calculated one from the Alexandria database", "space_group": "P2_1/c", "cell": {"a": 5.423, "b": 5.579, "c": 9.438, "beta": 124.96}, "sites": [["Ca", "4e", 0.2616, 0.0548, 0.7489], ["Fe", "2a", 0, 0, 0], ["Rh", "2d", 0.5, 0, 0.5], ["O", "4e", 0.1608, 0.0254, 0.2514], ["O", "4e", 0.2498, 0.7019, 0.0464], ["O", "4e", 0.3493, 0.2062, 0.048]]}}, "values": {"formation_energy_eV_per_atom": -2.116, "energy_above_hull_meV_per_atom": 7, "band_gap_eV": 0.0, "states_at_fermi_level_per_eV_per_atom": 0.21, "unenhanced_sommerfeld_coefficient_mJ_per_K2_per_mol_of_atoms": 0.49, "density_g_per_cm3": 4.95, "volume_Å3_per_atom": 11.24, "magnetic_order": "antiferromagnetic", "kind_of_order_is_decided_in_this_method": true, "net_moment_μB_per_formula_unit": 0.0, "dimensions_of_bonding": 3, "is_polar": false, "nearest_neighbours_Å": {"Rh–O": 1.93, "Fe–O": 1.97, "Ca–O": 2.32}, "neighbours": {"Ca": "8 O at 2.32 to 2.66 Å [1 more O at 3.11 Å]", "Fe": "6 O (2 at 1.97, 2 at 1.98 and 2 at 2.03 Å) [FeO₆ octahedron]", "Rh": "6 O (2 at 1.93 and 4 at 1.98 Å) [RhO₆ octahedron]", "O1": "1 Fe at 1.97 Å, 1 Rh at 1.98 Å (Fe–O–Rh 152°) and 2 Ca at 2.32 and 2.38 Å", "O2": "1 Fe at 1.98 Å, 1 Rh at 1.98 Å (Fe–O–Rh 150°) and 3 Ca (1 at 2.33, 1 at 2.58 and 1 at 2.65 Å)", "O3": "1 Rh at 1.93 Å, 1 Fe at 2.03 Å (Rh–O–Fe 151°) and 3 Ca (1 at 2.36, 1 at 2.58 and 1 at 2.66 Å)"}, "shortest_distances_of_other_pairs_Å": {"Ca–Fe": 3.1, "Ca–Rh": 3.12, "Ca–Ca": 3.75, "Fe–Rh": 3.83}, "lowest_mixture_of_other_formulas": [{"formula": "Ca5Rh3O12", "space_group": "P-62m", "share_of_atoms": 0.667, "formation_energy_eV_per_atom": -2.201, "structure_is_from": "our own calculations"}, {"formula": "Fe2O3", "space_group": "R-3c", "share_of_atoms": 0.167, "formation_energy_eV_per_atom": -1.703, "structure_is_from": "the Materials Project"}, {"formula": "CaFeO3", "space_group": "Pnma", "share_of_atoms": 0.167, "formation_energy_eV_per_atom": -2.231, "structure_is_from": "the Materials Project"}], "energy_above_that_mixture_meV_per_atom": 7}, "notes_on_the_results": {"notes": ["The states at the Fermi level are averaged over about 0.1 eV. Its bands overlap so little that this average may be what gives it most of them, so they and the Sommerfeld coefficient are only rough.", "Through its 8 O, Ca shares faces with 1 Fe and 1 Rh, edges with 4 Ca, 2 Fe and 2 Rh, and corners with 6 Ca, 1 Fe and 1 Rh. Through its 6 O, Fe shares faces with 2 Ca, edges with 4 Ca, and corners with 2 Ca and 6 Rh. Through its 6 O, Rh shares faces with 2 Ca, edges with 4 Ca, and corners with 2 Ca and 6 Fe.", "Learned potentials relaxed some other structures of this formula and put them higher, and DFT didn't calculate them, so one may still be lower.", "In its magnetic order, a distortion shifts atoms by up to 0.03 Å, which is averaged out in the structure that is given. Before that averaging, Fe has 6 O at 1.97 to 2.05 Å.", "Occupations of the d shells' natural orbitals, out of 1 for each spin, with U = 2.5 eV on Fe: Fe, majority 1.00 × 2, 0.99, 0.97 × 2 and minority 0.26, 0.24, 0.14, 0.12, 0.11.", "The electrons with a U may settle in several states, and this is the lowest that a search found in this cell.", "Any gap is under 0.05 eV, as the valence and conduction bands touch or nearly do. They are at most 0.03 eV apart.", "The crystal comes out as a metal with its U, which suits insulators: a U favours moments, and an order of charges or orbitals that would open a gap can be missed."]}, "run_times": {"relaxation_and_ground_state": ["The learned potential PET-OMat, first guess at the structure, which DFT may not use (20 atoms): 10 s on 4 vCPUs (AMD EPYC).", "r²SCAN+U single point, 5 runs: from 16 s (20 atoms, 108 k-points, light settings) to 53 s (40 atoms, 12 k-points, spin-polarised, light settings) on 4 vCPUs (AMD EPYC), summing to 2.6 min.", "r²SCAN+U single point, 28 runs (spin-polarised): from 10 s (20 atoms, 120 k-points, light settings) to 2.1 min (40 atoms, 224 k-points) on 16 vCPUs, summing to 19 min.", "r²SCAN+U search for the lowest filling of the orbitals, 2 runs (spin-polarised, light settings): 74 s (40 atoms, 9 k-points) and 1.7 min (20 atoms, 12 k-points) on 4 vCPUs (AMD EPYC).", "r²SCAN+U relaxation, 5 runs (spin-polarised): from 43 s (20 atoms, 200 k-points, 5 steps) to 4.2 min (40 atoms, 96 k-points, 15 steps) on 16 vCPUs (AMD EPYC), summing to 12 min.", "r²SCAN+U single point (20 atoms, 48 k-points, spin-polarised): 4.8 min on 4 vCPUs (AMD EPYC).", "r²SCAN+U single point with band energies, 2 runs (40 atoms, 224 k-points, spin-polarised): 3.9 min (bands at 32 k-points) and 5.1 min (bands at 134 k-points) on 16 vCPUs (AMD EPYC).", "Together these used 11 vCPU-hours."]}}